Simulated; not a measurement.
{"formula": "CsK2InO3", "space_group": "C2/m", "property": "relaxed structure and formation energy", "method": {"name": "r²SCAN", "program": "dft", "known_error": "On oxides and halides in our tests, it missed measured formation enthalpies by 0.07 eV per atom and volumes by 1% on average. Its competing phases and elements may have used any of our builds. Put on one zero, their energies agreed within 0.13 meV per atom in nine of ten, but about one magnetic run in fifty ended in another state."}, "notes": ["A learned potential took the relaxation's first steps, and DFT finished it. No distortion of lower symmetry was looked for, except any that an order of spins or orbitals brings, so the crystal may be unstable against one.", "The hull is built from a list of measured and predicted phases of these elements, in the same method. Most of those were relaxed by a learned potential and then loosely by DFT, which in a few left the potential's cell as it was.", "A label such as K1 counts that element's sites, in the structure's order.", "The formation energy is relative to bcc Cs, bcc K, tetragonal In and O₂ molecules.", "Our list of phases has no other structure of this formula, so none was compared.", "The gap in r²SCAN is typically 20 to 30% too narrow, by our tests."], "values": {"formation_energy_eV_per_atom": -1.542, "energy_above_hull_meV_per_atom": 25, "cohesive_energy_eV_per_atom": 3.44, "band_gap_eV": 2.67, "gap_is_direct": true, "least_direct_gap_eV": 2.67, "density_g_per_cm3": 4.07, "volume_Å3_per_atom": 21.82, "magnetic_order": "none", "dimensions_of_bonding": 3, "is_polar": false, "nearest_neighbours_Å": {"In–O": 2.04, "K–O": 2.56, "Cs–O": 2.89}, "neighbours": {"Cs": "6 O (2 at 2.89, 2 at 3.22 and 2 at 3.25 Å)", "K1": "6 O (2 at 2.68, 2 at 3.03 and 2 at 3.38 Å, the nearest two 120° apart)", "K2": "5 O (1 at 2.56, 2 at 2.77 and 2 at 3.24 Å) and 1 K at 3.00 Å", "In": "4 O (2 at 2.04, 1 at 2.12 and 1 at 2.13 Å) [InO₄, with angles of 87, 110, 112 and 117°]", "O1": "2 In at 2.12 and 2.13 Å (93° apart), 3 K (1 at 2.56 and 2 at 3.38 Å) and 2 Cs at 3.25 Å", "O2": "1 In at 2.04 Å, 4 K at 2.68 to 3.24 Å and 2 Cs at 2.89 and 3.22 Å"}, "shortest_distances_of_other_pairs_Å": {"In–In": 3.08, "K–In": 3.31, "Cs–K": 3.55, "Cs–In": 3.85, "Cs–Cs": 3.94}, "lowest_mixture_of_other_formulas": [{"formula": "CsK4InO4", "space_group": "Pbca", "share_of_atoms": 0.571, "formation_energy_eV_per_atom": -1.481, "structure_is_by_analogy": true}, {"formula": "KInO2", "space_group": "R-3m", "share_of_atoms": 0.229, "formation_energy_eV_per_atom": -1.816, "structure_is_from": "the Materials Project"}, {"formula": "Cs3InO3", "space_group": "P2_1/c", "share_of_atoms": 0.2, "formation_energy_eV_per_atom": -1.528, "structure_is_from": "the Materials Project"}], "energy_above_that_mixture_meV_per_atom": 25}, "structure": {"cell": {"a": 7.341, "b": 12.133, "c": 6.945, "beta": 99.05}, "sites": [["Cs", "4g", 0, 0.1907, 0], ["K", "4h", 0, 0.2514, 0.5], ["K", "4i", 0.3763, 0, 0.1527], ["In", "4i", 0.1878, 0, 0.6346], ["O", "4i", 0.0953, 0, 0.3296], ["O", "8j", 0.1774, 0.3624, 0.2515]], "relaxed_in": "r²SCAN", "before_relaxation": {"source": "a calculated one, made by putting other elements into a structure from the Materials Project or the Crystallography Open Database and relaxing it with the learned potential PET-OMat", "space_group": "C2/m", "cell": {"a": 7.465, "b": 12.359, "c": 7.048, "beta": 99.16}, "sites": [["Cs", "4g", 0, 0.1925, 0], ["K", "4h", 0, 0.2533, 0.5], ["K", "4i", 0.3796, 0, 0.1593], ["In", "4i", 0.1857, 0, 0.6362], ["O", "4i", 0.0967, 0, 0.3301], ["O", "8j", 0.1784, 0.3628, 0.2519]]}}, "notes_on_the_results": {"notes": ["Through its 4 O, In shares an edge with 1 In. That count leaves out Cs and K.", "No moments survive from a start with parallel spins.", "The band gap is direct, at Γ."]}, "run_times": {"relaxation_and_ground_state": ["The learned potential PET-MAD, first guess at the structure, which DFT may not use (14 atoms): 11 s on 4 vCPUs (AMD EPYC).", "r²SCAN single point, 2 runs (14 atoms): 19 s (36 k-points, spin-polarised) and 28 s (128 k-points) on 4 vCPUs (Intel Xeon).", "r²SCAN relaxation (14 atoms, 36 k-points, 5 steps): 5 s on 16 vCPUs (AMD EPYC).", "r²SCAN single point with band energies (14 atoms, 36 k-points, bands at 83 k-points): 7 s on 16 vCPUs (AMD EPYC).", "r²SCAN single point with band energies (14 atoms, 36 k-points, bands at 24 k-points): 23 s on 4 vCPUs (Intel Xeon).", "Together these used 8.6 vCPU-minutes."]}}